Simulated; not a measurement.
{"formula": "CaY3Mg6", "space_group": "P2_1/m", "property": "magnetic ordering temperature, exchange couplings and magnons", "method": {"name": "r²SCAN linear response, with a classical Monte Carlo", "program": "The DFT code and UppASD 6.0.2"}, "notes": ["The spins are turned slightly, with all the electrons free to relax, and the energy is mapped on E = −Σ J e·e over pairs of unit vectors, so a positive J favours parallel spins.", "The Curie–Weiss temperature is much rougher than an ordering temperature, and can have the wrong sign where couplings compete.", "A coupling's neighbours are the number of such pairs that an atom of its first site has, on average.", "An element's sites are numbered as they come in the structure."], "caution": "Some of these results are doubtful; see the notes after them.", "structure": {"cell": {"a": 9.346, "b": 5.334, "c": 11.364, "beta": 105.72}, "sites": [["Ca", "2e", 0.0518, 0.25, 0.3941], ["Y", "2e", 0.2499, 0.25, 0.9964], ["Y", "2e", 0.4596, 0.25, 0.6053], ["Y", "2e", 0.6445, 0.25, 0.2009], ["Mg", "2e", 0.1513, 0.25, 0.701], ["Mg", "2e", 0.3421, 0.25, 0.2933], ["Mg", "2e", 0.5597, 0.25, 0.9009], ["Mg", "2e", 0.7496, 0.25, 0.504], ["Mg", "2e", 0.8542, 0.25, 0.8051], ["Mg", "2e", 0.95, 0.25, 0.0943]], "relaxed_in": "r²SCAN", "starting_structure": "a calculated one from the Alexandria database"}, "values": {"curie_temperature_K": 49, "mean_field_temperature_K": 78, "curie_weiss_temperature_K": 69, "model_keeps_the_order": true, "magnon_bandwidth_meV": 173, "mean_spins_with_what_they_induce_μB": {"Y2": 0.4, "Y3": 0.33}, "chief_couplings": [{"pair": "Y2–Y3", "distance_Å": 3.75, "neighbours": 2, "J_meV": 3.0}, {"pair": "Y2–Y3", "distance_Å": 6.52, "neighbours": 1, "J_meV": 0.36}, {"pair": "Y2–Y3", "distance_Å": 7.54, "neighbours": 2, "J_meV": 0.21}, {"pair": "Y2–Y3", "distance_Å": 11.36, "neighbours": 2, "J_meV": 0.22}, {"pair": "Y2–Y2", "distance_Å": 3.79, "neighbours": 2, "J_meV": 4.44}, {"pair": "Y2–Y2", "distance_Å": 5.33, "neighbours": 2, "J_meV": 2.28}, {"pair": "Y2–Y2", "distance_Å": 9.19, "neighbours": 2, "J_meV": 0.4}, {"pair": "Y3–Y3", "distance_Å": 5.34, "neighbours": 2, "J_meV": -0.63}, {"pair": "Y3–Y3", "distance_Å": 5.34, "neighbours": 2, "J_meV": -0.23}]}, "ground_state": {"method": "r²SCAN", "program": "dft", "energy_above_hull_meV_per_atom": 41, "magnetic_order": "ferromagnetic", "kind_of_order_is_decided_in_this_method": false}, "notes_on_the_results": {"notes": ["No d or f shell in it has a moment of over 0.25 μB, so the model takes the atoms with the largest moments for its spins. Such moments needn't act as rigid spins, so its temperatures may be far off.", "In this calculation it is a metal.", "All of one atom's couplings add up to: Y2 +25.1, Y3 +7.99 meV. The model fades them out between 12 and 24 Å, and each sum is of the faded ones, though the chief couplings are given whole.", "In the model this order is stable against every small turn, so no spiral, canting or other order lies lower.", "Moments this small change their size as they turn, which the model leaves out, so the temperatures may be wrong by a factor of two or more.", "The magnons are from linear spin-wave theory without anisotropy, and the stiffness D of ħω = Dq² is 437 meV Å², the geometric mean of three principal values that run from 160 to 1000. That is an exchange stiffness A of 0.47 pJ/m. But the long waves depend too much on distant couplings for that to be given as a value. The higher magnons would be broadened by the electrons' spin flips. The model holds these small moments at a fixed size, so its magnons may be far off.", "The response is on a k-mesh of 180 points, with a smearing of 0.1 eV.", "A metal's distant couplings converge slowly. In our test on 142 metals of up to 16 atoms, by the force theorem, a k-mesh 1.5 times as fine, with the couplings faded out by 36 Å, changed the mean-field temperature by a median 1%. It changed those stiffnesses and magnon speeds that we would give as values by a median 3%, and one in ten by over 14%, and it reversed the order's stability against small turns in 9 of the metals.", "The remaining notes are on the crystal's structure and ground state.", "The magnetic order is undecided, since the lowest states are too close to rank with confidence. DFT often gives a metal weak moments that the real one lacks, so this one's may not be real."]}, "run_times": {"this_property": ["r²SCAN single point (20 atoms, 32 k-points, spin-polarised, light settings): 11 s on 16 vCPUs (AMD EPYC).", "r²SCAN single point with exchange couplings (20 atoms, 180 k-points, spin-polarised): 21 min on 16 vCPUs (Intel Xeon).", "UppASD, classical Heisenberg Monte Carlo temperature scan with the model's ground state and spin waves (4 spins and 830 couplings per cell, supercells of some thousands of spins): 5.3 min on 2 vCPUs (AMD EPYC).", "Together these used 5.8 vCPU-hours."]}}